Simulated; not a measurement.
{"formula": "CaPd5Ge2", "space_group": "Immm", "property": "relaxed structure and formation energy", "method": {"name": "r²SCAN", "program": "dft", "known_error": "On alloys and other crystals with few anions or none in our tests, it missed measured formation enthalpies by 0.05 eV per atom and volumes by 1.5% on average. Its competing phases and elements may have used one too. Put on one zero, their energies agreed within 0.13 meV per atom in nine of ten, but about one magnetic run in fifty ended in another state."}, "notes": ["A learned potential took the relaxation's first steps, and DFT finished it. No distortion of lower symmetry was looked for, except any that an order of spins or orbitals brings, so the crystal may be unstable against one.", "The hull is built from a list of measured and predicted phases of these elements, in the same method. Most of those were relaxed by a learned potential and then loosely by DFT, which in a few left the potential's cell as it was.", "In our tests the cohesive energies of 22 transition metals missed by 0.4 eV per atom on average, and a compound carries its elements' errors in proportion.", "The states at the Fermi level are averaged over about 0.1 eV.", "A label such as Pd1 counts that element's sites, in the structure's order.", "The formation energy is relative to fcc Ca, fcc Pd (ferromagnetic in r²SCAN, unlike the real metal; the moments lower that metal by about 10 meV per Pd atom) and diamond Ge.", "Our list of phases has no other structure of this formula, so none was compared."], "structure": {"cell": {"a": 3.887, "b": 7.158, "c": 9.944}, "sites": [["Ca", "2a", 0, 0, 0], ["Pd", "2d", 0.5, 0, 0.5], ["Pd", "8l", 0, 0.196, 0.3527], ["Ge", "4j", 0.5, 0, 0.2544]], "relaxed_in": "r²SCAN", "before_relaxation": {"source": "a calculated one from the Alexandria database", "space_group": "Immm", "cell": {"a": 3.899, "b": 7.182, "c": 10.142}, "sites": [["Ca", "2a", 0, 0, 0], ["Pd", "2d", 0.5, 0, 0.5], ["Pd", "8l", 0, 0.1979, 0.3539], ["Ge", "4j", 0.5, 0, 0.2561]]}}, "values": {"formation_energy_eV_per_atom": -0.623, "energy_above_hull_meV_per_atom": 28, "cohesive_energy_eV_per_atom": 4.42, "band_gap_eV": 0.0, "states_at_fermi_level_per_eV_per_atom": 0.4, "unenhanced_sommerfeld_coefficient_mJ_per_K2_per_mol_of_atoms": 0.94, "density_g_per_cm3": 8.61, "volume_Å3_per_atom": 17.29, "magnetic_order": "none", "dimensions_of_bonding": 3, "is_polar": false, "nearest_neighbours_Å": {"Pd–Ge": 2.42, "Ca–Ge": 3.19}, "neighbours": {"Ca": "4 Ge at 3.19 Å, 14 Pd (8 at 3.26, 2 at 3.58 and 4 at 3.78 Å) and 2 Ca at 3.89 Å", "Pd1": "2 Ge at 2.44 Å (180° apart), 8 Pd at 2.81 Å and 2 Ca at 3.58 Å", "Pd2": "3 Ge (1 at 2.42 and 2 at 2.59 Å), 6 Pd (3 at 2.81, 2 at 2.92 and 1 at 2.93 Å) and 2 Ca at 3.26 Å", "Ge": "7 Pd (2 at 2.42, 1 at 2.44 and 4 at 2.59 Å) and 2 Ca at 3.19 Å"}, "shortest_distances_of_other_pairs_Å": {"Ge–Ge": 3.89}, "lowest_mixture_of_other_formulas": [{"formula": "Ca2Pd9Ge3", "space_group": "C2/c", "share_of_atoms": 0.7, "formation_energy_eV_per_atom": -0.659, "structure_is_from": "Alexandria"}, {"formula": "CaPd5Ge3", "space_group": "Pnma", "share_of_atoms": 0.225, "formation_energy_eV_per_atom": -0.67, "structure_is_from": "OQMD"}, {"formula": "Pd2Ge", "space_group": "P-62m", "share_of_atoms": 0.075, "formation_energy_eV_per_atom": -0.522, "structure_is_from": "the Materials Project"}], "energy_above_that_mixture_meV_per_atom": 28}, "notes_on_the_results": {"notes": ["The relaxed crystal is itself among the listed phases, one from Alexandria.", "No lower state came from starting with parallel spins."]}, "run_times": {"relaxation_and_ground_state": ["The learned potential PET-MAD, first guess at the structure, which DFT may not use (8 atoms): 14 s on 4 vCPUs (AMD EPYC).", "r²SCAN single point, 5 runs (8 atoms): from 10 s (288 k-points, light settings) to 19 s (640 k-points) on 4 vCPUs (AMD EPYC), summing to 68 s.", "r²SCAN relaxation (8 atoms, 288 k-points, 5 steps): 11 s on 16 vCPUs (AMD EPYC).", "r²SCAN single point with band energies (8 atoms, 320 k-points, bands at 286 k-points): 13 s on 16 vCPUs (AMD EPYC).", "Together these used 12 vCPU-minutes."]}}